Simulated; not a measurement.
{"material": "ZrO2 with Sc on 3.12% of the cation sites and Cl on 1.56% of the anion sites, stress-free", "series": ["ZrO2 with 1 Sc on cation sites and 1 X on anion sites, in a cell of 32 formula units, stress-free: the element X changes", "Fluorite oxides with 1 Sc on cation sites and 1 Cl on anion sites, in a cell of 32 formula units, stress-free: the host changes", "ZrO2 with 1 X on cation sites and 1 Cl on anion sites, in a cell of 32 formula units, stress-free: the element X changes", "ZrO2 with n Sc on cation sites and n Cl on anion sites, in a cell of 32 formula units, stress-free: the number n changes"], "method": "Plane-wave PAW DFT in our DFT code, with static nuclei, in a neutral periodic cell of 32 formula units, Zr31ScO63Cl. Structures were searched with the learned potential PET-MAD, which also proposed the steps, and relaxed on r²SCAN+rVV10's forces at the k-point (¼, ¼, ¼). Values in r²SCAN, PBEsol and LDA are each relaxed again in that functional, on its own lattice, and HSE06's are single points on the r²SCAN+rVV10 structures. Energies, gaps and charges are taken on four k-points that include Γ, after a search for lower electronic states, which also tries spin in the main method, and in the others if the gap is narrow. A gap is between the last filled and the first empty level there, a defect's included. The smooth cutoff is centred at 570 eV, or 510 eV in HSE06. The cell's edges are free and its angles held, but for the monoclinic phase's own. The polar phase's long axis is a, its polar and spacer layers alternate along b, and its polar axis is c. Space groups are those of the pure oxides. Each phase was tested for a plateau by relaxing its atoms further, towards 0.001 eV/Å, and then its cell if they moved, and any fall of over 0.5 meV per formula unit was kept. The cations are in one fixed quasi-random arrangement. Coordinations are Hoppe's effective ones, with their weighted bond lengths. PET-MAD tried each compensating vacancy or guest anion on each site in turn, separately in each stress-free phase. The search for the tetragonal phase leans against forms in which Hf and Zr lose their eighth bond, and of two searches for a sevenfold phase, one that keeps it whole is preferred to one that half collapses. Two cells' levels are lined up by the mean electrostatic potential at their O atoms. There is no vibrational, surface or interface energy.", "known_errors": ["The checks against measurements give mean differences, for r²SCAN+rVV10 unless another method is named. Our marks were set beforehand. A value's is in brackets, and changes between compositions or stresses have to be within 50% of their size, with 80% going the right way.", "The polar phase's lattice constants, against measured ones of HfO2 with Ce, Y or Zr and of ZrO2: 0.6% off on 16 values (mark 1%). This met our marks.", "The HSE06 gap, against a film of Hf0.5Zr0.5O2: 6% too high on 1 value (mark 10%). This met our marks.", "The tetragonal phase's energy over the monoclinic's at 0 K, against the heats of that change in hot HfO2 and ZrO2: 28% too high on 2 values (mark 30%); the change is 98% off. This missed our marks.", "Whether the dopants with which one lab found a high remanent polarisation (Y, La, Sr, Ba, Nd, Sm and Er) favour polar over monoclinic HfO2, at 6.25%, more than those with a low one (Al, Ga, In, Mg, Co and Ni): 42 of 42 pairs go the right way. This met our marks. The order within either group wasn't tested.", "Which way HfO2's phases move with more Y, Sr, Ba, Mg or Ce, against experiment: 5 of 6 go the right way. This met our marks. The wrong one is Mg's.", "Other dopants weren't checked, nor the effects of vacancies or strain.", "VASP's r²SCAN+rVV10 differs by 6% on 23 energies (of 36 meV per formula unit on average).", "In undoped crystals, on 33 energies (of 47 meV per formula unit on average), the differences from the RPA are 6% for r²SCAN+rVV10, 33% for r²SCAN, 13% for PBEsol, 35% for LDA and 50% for HSE06.", "A doped cell's stress-free phases are searched twice, the second time harder. So a lower form may remain.", "Another quasi-random arrangement of the dopants changed 84 energies between phases by 24% on average, and 28 meV per formula unit at most."], "doubts": ["Some of these results are doubtful; see the notes after them."], "energy_over_the_polar_phase_meV_per_formula_unit": {"monoclinic (P2₁/c)": {"r²SCAN+rVV10": -34.8, "r²SCAN": -48.0, "PBEsol": -50.8, "LDA": -39.6, "HSE06": -57.5, "methods_agree_on_the_sign": "yes"}, "antipolar orthorhombic (Pbca)": {"r²SCAN+rVV10": -14.8, "r²SCAN": -10.9, "PBEsol": -12.2, "LDA": -14.3, "HSE06": -8.5, "methods_agree_on_the_sign": "yes"}, "tetragonal (P4₂/nmc)": {"r²SCAN+rVV10": 39.2, "r²SCAN": 36.1, "PBEsol": 37.6, "LDA": 29.5, "HSE06": 38.1, "methods_agree_on_the_sign": "yes"}, "non-polar orthorhombic (Pbcn)": {"r²SCAN+rVV10": 104.3, "r²SCAN": 66.3, "PBEsol": 101.6, "HSE06": 39.8, "methods_agree_on_the_sign": "yes among these, but there is no value in LDA"}}, "lowest_of_these": {"r²SCAN+rVV10": "monoclinic", "r²SCAN": "monoclinic", "PBEsol": "monoclinic", "LDA": "monoclinic", "HSE06": "monoclinic"}, "changes": {"from": "ZrO2, stress-free", "the monoclinic (P2₁/c) phase's energy over the polar phase's, in meV per formula unit": {"r²SCAN+rVV10": -0.6, "r²SCAN": 2.4, "PBEsol": 1.9, "LDA": -0.1, "HSE06": 5.2, "methods_agree_on_the_sign": "too close to tell"}, "the antipolar orthorhombic (Pbca) phase's energy over the polar phase's, in meV per formula unit": {"r²SCAN+rVV10": -1.0, "r²SCAN": -0.9, "PBEsol": -1.0, "LDA": -1.1, "HSE06": -1.1, "methods_agree_on_the_sign": "too close to tell"}, "the tetragonal (P4₂/nmc) phase's energy over the polar phase's, in meV per formula unit": {"r²SCAN+rVV10": 12.4, "r²SCAN": 5.7, "PBEsol": 11.6, "LDA": 19.4, "HSE06": 6.4, "methods_agree_on_the_sign": "yes"}, "the polar phase's gap, in eV": {"r²SCAN+rVV10": -0.06, "r²SCAN": -0.06, "PBEsol": -0.06, "LDA": -0.06, "HSE06": -0.06, "methods_agree_on_the_sign": "yes"}, "the polar phase's last filled and first empty levels, in eV": {"HSE06": [0.0, -0.06]}}, "phases": {"polar orthorhombic (Pca2₁)": {"search": "PET-MAD relaxed 91 starts, of which 91 kept this phase, and r²SCAN+rVV10 refined 10.", "r²SCAN+rVV10": {"a_b_c_A": [5.284, 5.073, 5.093], "volume_per_cation_site_A3": 34.13, "by_element": {"Sc": {"coordination": 6.1, "bond_A": 2.138, "bader_charge_e": 2.07}, "Zr": {"coordination": 6.7, "bond_A": 2.149, "bader_charge_e": 2.69}, "O": {"coordination": 3.4, "bond_A": 2.146, "bader_charge_e": -1.34}, "Cl": {"coordination": 3.0, "bond_A": 2.444, "bader_charge_e": -0.69}}, "mean_anion_shifts_from_fluorite_A": {"tetragonal_along_a": 0.363, "polar_along_c": 0.296, "antipolar_along_c": 0.294}, "rms_shift_from_the_pure_phase_A": 0.08}, "r²SCAN": {"a_b_c_A": [5.301, 5.084, 5.109]}, "PBEsol": {"a_b_c_A": [5.269, 5.062, 5.08]}, "LDA": {"a_b_c_A": [5.226, 5.028, 5.038]}, "gap_eV": {"r²SCAN+rVV10": 4.34, "r²SCAN": 4.34, "PBEsol": 3.81, "LDA": 3.84, "HSE06": 5.46}, "lowest_sites_found": [{"what": "Cl", "bonded_sites": ["Sc", "Zr", "Zr"], "nearest_dopant_A": 2.0}]}, "monoclinic (P2₁/c)": {"search": "PET-MAD relaxed 91 starts, of which 91 kept this phase, and r²SCAN+rVV10 refined 10.", "r²SCAN+rVV10": {"a_b_c_A": [5.259, 5.13, 5.259], "angles_deg": [90.0, 90.0, 99.0], "volume_per_cation_site_A3": 35.04, "by_element": {"Sc": {"coordination": 6.5, "bond_A": 2.162, "bader_charge_e": 2.08}, "Zr": {"coordination": 6.7, "bond_A": 2.145, "bader_charge_e": 2.68}, "O": {"coordination": 3.4, "bond_A": 2.144, "bader_charge_e": -1.34}, "Cl": {"coordination": 3.1, "bond_A": 2.483, "bader_charge_e": -0.7}}}, "r²SCAN": {"a_b_c_A": [5.3, 5.154, 5.257], "angles_deg": [90.0, 90.0, 99.2]}, "PBEsol": {"a_b_c_A": [5.268, 5.13, 5.239], "angles_deg": [90.0, 90.0, 99.4]}, "LDA": {"a_b_c_A": [5.212, 5.087, 5.207], "angles_deg": [90.0, 90.0, 99.3]}, "gap_eV": {"r²SCAN+rVV10": 4.23, "r²SCAN": 4.16, "PBEsol": 3.62, "LDA": 3.67, "HSE06": 5.31}, "last_filled_and_first_empty_levels'_shifts_from_the_polar_phase_eV": {"HSE06": [-0.06, -0.2]}, "lowest_sites_found": [{"what": "Cl", "bonded_sites": ["Sc", "Zr", "Zr"], "nearest_dopant_A": 2.1}]}, "antipolar orthorhombic (Pbca)": {"search": "PET-MAD relaxed 91 starts, of which 91 kept this phase, and r²SCAN+rVV10 refined 8.", "r²SCAN+rVV10": {"a_b_c_A": [5.273, 5.045, 5.094], "volume_per_cation_site_A3": 33.88, "by_element": {"Sc": {"coordination": 6.3, "bond_A": 2.146, "bader_charge_e": 2.07}, "Zr": {"coordination": 6.8, "bond_A": 2.151, "bader_charge_e": 2.69}, "O": {"coordination": 3.4, "bond_A": 2.148, "bader_charge_e": -1.34}, "Cl": {"coordination": 3.0, "bond_A": 2.454, "bader_charge_e": -0.69}}}, "r²SCAN": {"a_b_c_A": [5.282, 5.058, 5.109]}, "PBEsol": {"a_b_c_A": [5.26, 5.034, 5.082]}, "LDA": {"a_b_c_A": [5.222, 4.998, 5.039]}, "gap_eV": {"r²SCAN+rVV10": 4.3, "r²SCAN": 4.29, "PBEsol": 3.76, "LDA": 3.78, "HSE06": 5.42}, "last_filled_and_first_empty_levels'_shifts_from_the_polar_phase_eV": {"HSE06": [-0.09, -0.13]}, "lowest_sites_found": [{"what": "Cl", "bonded_sites": ["Sc", "Zr", "Zr"], "nearest_dopant_A": 2.0}]}, "tetragonal (P4₂/nmc)": {"search": "PET-MAD relaxed 91 starts, of which 91 kept this phase, and r²SCAN+rVV10 refined 3.", "r²SCAN+rVV10": {"a_b_c_A": [5.247, 5.104, 5.104], "volume_per_cation_site_A3": 34.17, "by_element": {"Sc": {"coordination": 5.4, "bond_A": 2.065, "bader_charge_e": 2.07}, "Zr": {"coordination": 6.4, "bond_A": 2.145, "bader_charge_e": 2.69}, "O": {"coordination": 3.2, "bond_A": 2.143, "bader_charge_e": -1.35}, "Cl": {"coordination": 3.7, "bond_A": 2.528, "bader_charge_e": -0.7}}, "rms_shift_from_the_pure_phase_A": 0.16, "share_of_Hf_and_Zr_with_eight_bonds_of_those_that_vacancies_allow": 0.9}, "r²SCAN": {"a_b_c_A": [5.29, 5.136, 5.126]}, "PBEsol": {"a_b_c_A": [5.225, 5.092, 5.092]}, "LDA": {"a_b_c_A": [5.153, 5.053, 5.053]}, "gap_eV": {"r²SCAN+rVV10": 4.43, "r²SCAN": 4.54, "PBEsol": 3.86, "LDA": 3.8, "HSE06": 5.53}, "last_filled_and_first_empty_levels'_shifts_from_the_polar_phase_eV": {"HSE06": [0.02, 0.1]}, "lowest_sites_found": [{"what": "Cl", "bonded_sites": ["Sc", "Zr", "Zr", "Zr"], "nearest_dopant_A": 2.1}]}, "non-polar orthorhombic (Pbcn)": {"search": "PET-MAD relaxed 91 starts, of which 91 kept this phase, and r²SCAN+rVV10 refined 15.", "r²SCAN+rVV10": {"a_b_c_A": [5.658, 5.023, 5.211], "volume_per_cation_site_A3": 37.02, "by_element": {"Sc": {"coordination": 5.1, "bond_A": 2.106, "bader_charge_e": 2.12}, "Zr": {"coordination": 5.7, "bond_A": 2.096, "bader_charge_e": 2.7}, "Cl": {"coordination": 3.6, "bond_A": 2.549, "bader_charge_e": -0.71}, "O": {"coordination": 2.9, "bond_A": 2.096, "bader_charge_e": -1.35}}}, "r²SCAN": {"a_b_c_A": [5.743, 4.995, 5.251]}, "PBEsol": {"a_b_c_A": [5.691, 4.991, 5.216]}, "gap_eV": {"r²SCAN+rVV10": 4.7, "r²SCAN": 4.67, "PBEsol": 4.15, "HSE06": 5.82}, "last_filled_and_first_empty_levels'_shifts_from_the_polar_phase_eV": {"HSE06": [-0.26, 0.1]}, "lowest_sites_found": [{"what": "Cl", "bonded_sites": ["Sc", "Zr", "Zr"], "nearest_dopant_A": 2.2}]}}, "r²SCAN+rVV10_structure_of_the_polar_phase": {"cell_A": [[10.568, 0.0, 0.0], [0.0, 10.147, 0.0], [0.0, 0.0, 10.185]], "fractional_positions": {"Sc": "0.0315 0.0450 0.0123", "Zr": "0.0166 0.0065 0.5004; 0.9847 0.2443 0.2537; 0.9849 0.2407 0.7496; 0.0137 0.5112 0.9983; 0.0174 0.5063 0.4933; 0.9827 0.7458 0.2473; 0.9874 0.7300 0.7312; 0.2341 0.0085 0.2523; 0.2343 0.0073 0.7535; 0.2702 0.2450 0.9984; 0.2648 0.2403 0.5014; 0.2329 0.5111 0.2461; 0.2354 0.5064 0.7503; 0.2647 0.7463 0.9980; 0.2665 0.7416 0.4988; 0.5163 0.0086 0.0006; 0.5164 0.0075 0.5011; 0.4844 0.2405 0.2515; 0.4862 0.2374 0.7485; 0.5101 0.5049 0.0023; 0.5148 0.5071 0.5008; 0.4820 0.7420 0.2516; 0.4837 0.7411 0.7497; 0.7363 0.0084 0.2502; 0.7380 0.0068 0.7514; 0.7668 0.2406 0.0005; 0.7651 0.2391 0.5011; 0.7344 0.5053 0.2525; 0.7332 0.5046 0.7503; 0.7467 0.7301 0.0053; 0.7638 0.7399 0.4980", "O": "0.1398 0.1564 0.1322; 0.1156 0.1443 0.3790; 0.1337 0.1406 0.6272; 0.1248 0.1573 0.8749; 0.0634 0.4152 0.1822; 0.1836 0.4080 0.4269; 0.0668 0.4091 0.6787; 0.1858 0.4154 0.9348; 0.1310 0.6488 0.1211; 0.1163 0.6455 0.3715; 0.1348 0.6395 0.6191; 0.1145 0.6433 0.8677; 0.0657 0.9190 0.1950; 0.1871 0.9113 0.4352; 0.0682 0.9046 0.6806; 0.1908 0.9198 0.9361; 0.3854 0.1074 0.1255; 0.3660 0.1064 0.3768; 0.3846 0.1044 0.6257; 0.3707 0.1055 0.8751; 0.3201 0.3450 0.1784; 0.4334 0.3390 0.4322; 0.3165 0.3378 0.6819; 0.4350 0.3395 0.9270; 0.3813 0.6083 0.1249; 0.3650 0.6054 0.3751; 0.3840 0.6051 0.6254; 0.3637 0.6070 0.8754; 0.3157 0.8404 0.1821; 0.4344 0.8392 0.4319; 0.3165 0.8384 0.6829; 0.4365 0.8388 0.9319; 0.6352 0.1422 0.1256; 0.6161 0.1427 0.3762; 0.6353 0.1413 0.6264; 0.6183 0.1417 0.8758; 0.5661 0.4073 0.1811; 0.6836 0.4083 0.4321; 0.5659 0.4076 0.6801; 0.6833 0.4098 0.9328; 0.6267 0.6392 0.1302; 0.6149 0.6429 0.3774; 0.6345 0.6428 0.6277; 0.6102 0.6390 0.8779; 0.5661 0.9082 0.1802; 0.6841 0.9097 0.4322; 0.5679 0.9087 0.6815; 0.6860 0.9053 0.9311; 0.8858 0.1112 0.1283; 0.8660 0.1047 0.3772; 0.8849 0.1039 0.6258; 0.8680 0.1096 0.8752; 0.8158 0.3399 0.1831; 0.9322 0.3386 0.4322; 0.8156 0.3375 0.6818; 0.9344 0.3426 0.9310; 0.8777 0.6042 0.1225; 0.8665 0.6054 0.3726; 0.8824 0.5987 0.6188; 0.8617 0.6099 0.8710; 0.8091 0.8348 0.1888; 0.9352 0.8359 0.4352; 0.8188 0.8369 0.6814", "Cl": "0.9496 0.8383 0.9518"}}, "notes_on_the_results": {"doubts": ["Of the Hf and Zr that could have eight bonds in the tetragonal cell, fewer keep them in r²SCAN (55%) than in r²SCAN+rVV10 (90%). So that cell has distorted there, and part of the difference between the functionals is one of structure.", "In LDA, the Pbcn phase relaxed to a structure nearer to the tetragonal phase. It ended 0.16 Å rms from the pure tetragonal phase, with 0 atoms over 0.7 Å from its sites, and 11% of the way to the polar phase."]}, "run_times": ["one phase's search with PET-MAD, and its r²SCAN+rVV10 relaxations in our DFT code, 10 runs (96 atoms): 465 to 1,919 s each on 8 vCPUs (AMD EPYC, AMD EPYC 9755, Intel Xeon).", "tighter r²SCAN+rVV10 relaxations of the phases in our DFT code, 5 runs (96 atoms): 51 to 81 s each on 8 vCPUs (AMD EPYC 9755).", "r²SCAN+rVV10 single points in our DFT code, with a search for lower electronic states and Bader charges (96 atoms): 990 s on 8 vCPUs (AMD EPYC).", "the phases, bands and saddle relaxed again in r²SCAN, in our DFT code, with steps from PET-MAD (96 atoms): 1,148 s on 8 vCPUs (AMD EPYC).", "tighter r²SCAN relaxations of the phases in our DFT code (96 atoms): 408 s on 8 vCPUs (AMD EPYC 9755).", "r²SCAN single points in our DFT code, with a search for lower electronic states (96 atoms): 842 s on 8 vCPUs (AMD EPYC 9755).", "the phases, bands and saddle relaxed again in PBEsol, in our DFT code, with steps from PET-MAD (96 atoms): 821 s on 8 vCPUs (AMD EPYC).", "tighter PBEsol relaxations of the phases in our DFT code (96 atoms): 169 s on 8 vCPUs (AMD EPYC).", "PBEsol single points in our DFT code, with a search for lower electronic states (96 atoms): 213 s on 8 vCPUs (AMD EPYC 9755).", "the phases, bands and saddle relaxed again in LDA, in our DFT code, with steps from PET-MAD (96 atoms): 1,536 s on 8 vCPUs (AMD EPYC).", "tighter LDA relaxations of the phases in our DFT code (96 atoms): 140 s on 8 vCPUs (AMD EPYC 9755).", "LDA single points in our DFT code, with a search for lower electronic states (96 atoms): 235 s on 8 vCPUs (AMD EPYC 9755).", "HSE06 single points in our DFT code, with a search for lower electronic states, 2 runs (96 atoms): 65 to 81 s each on one H100.", "r²SCAN+rVV10 single points in our DFT code, with a search for lower electronic states (96 atoms): 147 s on 8 vCPUs (AMD EPYC 9755)."]}